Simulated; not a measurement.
{"formula": "Ta2Nb2C3", "space_group": "C2/m", "property": "Bader charges", "method": {"name": "r²SCAN, with Bader's analysis of the density", "program": "our DFT code", "known_error": "In our tests on over 100 crystals, our DFT code's and VASP's mean charges of an element differed by 0.01 e in the median, and by about 0.3 e at most, in perchlorates, where our DFT code's match a calculation with all the electrons."}, "notes": ["A Bader charge is not an oxidation state: in a salt it's usually smaller, and in an alloy it also counts how the atoms share the space.", "Our own script averages the atoms' charges, and gives any maximum of the density on a bond between two like atoms of a non-metal or metalloid to those atoms.", "Electrons between the atoms, as in an electride, count as an atom's unless the density has a maximum there.", "The values leave out spin–orbit coupling."], "structure": {"cell": {"a": 10.377, "b": 3.159, "c": 5.423, "beta": 100.8}, "sites": [["Ta", "4i", 0.1304, 0, 0.3692], ["Nb", "4i", 0.3746, 0, 0.1207], ["C", "2a", 0, 0, 0], ["C", "4i", 0.2541, 0, 0.7493]], "relaxed_in": "r²SCAN", "starting_structure": "a calculated one from the Alexandria database"}, "values": {"mean_charges_e": {"Ta": 1.36, "Nb": 1.55, "C": -1.94}, "mean_basin_volumes_Å3": {"Ta": 14.3, "Nb": 12.3, "C": 11.3}}, "ground_state": {"method": "r²SCAN", "program": "our DFT code", "energy_above_hull_meV_per_atom": 30, "magnetic_order": "none"}, "notes_on_the_results": {"notes": ["The remaining notes are on the crystal's structure and ground state.", "Another structure of this formula, one from Alexandria in space group C2/m too but with its atoms arranged differently, lies 21 meV per atom below the crystal."]}, "run_times": {"this_property": ["Our DFT code, r²SCAN single point with Bader charges (7 atoms, 1,024 k-points): 26 s on 4 vCPUs (AMD EPYC)."]}}